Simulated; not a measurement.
{"formula": "SrClF", "space_group": "P4/nmm", "property": "point defect", "of": {"defect": "interstitial Sr"}, "method": {"name": "r²SCAN supercell at one k-point, searched from several starting structures in PBEsol, relaxed in VASP, given its energies by single points in our DFT code, corrected for its size, and set against HSE06's band edges", "program": "VASP 6.6.1 for the supercells' structures, with our DFT code for their energies, our DFT code for the band edges and the permittivity, and pydefect 0.10.1 for the correction", "known_error": "This sort of defect wasn't checked systematically, but donors' levels deeper than 0.1 eV were 0.4 eV from measured ones on average, and anion vacancies' 0.6 eV; formation energies were 0.5 eV off for Schottky and Frenkel pairs, nearly all in halides, and a like calculation of neutral oxygen vacancies was 0.8 eV off. All those tests but the oxygen vacancies' had VASP's energies for the supercells, and not our DFT code's. The cells weren't relaxed again in our DFT code, which would usually change the energies only slightly. A capture's relaxation and emission peak are more sensitive to that."}, "notes": ["The remaining notes are on the crystal's structure and ground state.", "The gap of a halide in r²SCAN is typically 25 to 35% too narrow, by our tests."], "caution": "Some of these results are doubtful; see the notes after them.", "values": {"host_band_gap_eV": 7.37, "stable_charges": [2, 1, 0], "further_charges_may_be_stable": true, "transition_levels": [{"charges": "+2/+1", "above_valence_band_eV": 5.78, "below_conduction_band_eV": 1.59}, {"charges": "+1/0", "above_valence_band_eV": 6.61, "below_conduction_band_eV": 0.75}], "formation_energy_with_fermi_level_at_valence_band_top_eV": {"+2": -5.86, "+1": -0.08, "0": 6.53}, "formation_energy_with_fermi_level_in_mid_gap_eV": 1.51, "growth_for_these_energies": {"favours_the_defect": "most", "chemical_potentials_from_elements_at_0_K_eV": {"Sr": 0.0}, "in_equilibrium_with": ["elemental Sr"]}, "opposite_growth": {"chemical_potentials_from_elements_at_0_K_eV": {"Sr": -6.53}, "in_equilibrium_with": ["Cl₂ gas at 1000 K and 1 bar", "solid SrF₂ from the Materials Project"], "adds_to_formation_energy_eV": 6.53}, "unpaired_electrons": {"+2": 0, "+1": 1, "0": 2}, "capture_of_a_carrier": {"charge_before": 1, "captures": "hole", "zero_phonon_line_eV": 5.78, "relaxation_energy_eV": 0.96, "mean_phonon_energy_meV": 29, "huang_rhys_factor": null, "classical_barrier_to_nonradiative_capture_eV": null, "emission_peak_if_radiative_eV": 4.81, "emission_width_at_300_K_eV": 0.55}}, "structure": {"origin_choice": 2, "cell": {"a": 4.124, "c": 6.98}, "sites": [["Sr", "2c", 0.25, 0.25, 0.2002], ["Cl", "2c", 0.25, 0.25, 0.6453], ["F", "2a", 0.75, 0.25, 0]], "relaxed_in": "r²SCAN", "starting_structure": "a measured one from the Crystallography Open Database"}, "ground_state": {"method": "r²SCAN", "program": "our DFT code", "energy_above_hull_meV_per_atom": 0, "magnetic_order": "none"}, "notes_on_the_results": {"notes": ["Charges from +2 to −2 were calculated, in a supercell of 48 atoms whose images lie 10.8 Å apart. There, at one mean-value k-point, away from Γ, VASP relaxed 15 defect structures with PBEsol, and then, with r²SCAN, the best at each charge that the defect held. A relaxation stops, often at its first step in the second functional, once it is predicted to gain under 4 meV more in the first or 8 meV in the second, and that gain is counted. One that runs out of steps may have up to 50 meV left. The size correction (after Kumagai and Oba) uses a static permittivity of 8.1.", "Aligned by the mean electrostatic potential, HSE06's valence-band top lies 0.60 eV below r²SCAN's, and its conduction-band bottom 0.26 eV above r²SCAN's, whose gap is 6.51 eV with the supercell's settings. Unless it is said below, a deep level stays put while those edges move, so its depth changes by that edge's shift.", "The formation energies and levels are from single points in our DFT code with r²SCAN, at the same k-point, on the structures that VASP relaxed: the perfect cell's and the defect's at charges of +2, +1, 0, −1 and −2. The elements' energies are our DFT code's too, as the chemical potentials are. The structures, the spins, the orbitals that decide which states count and the relaxation that follows a capture are VASP's. So are r²SCAN's own gap and band edges above, and the energy by which the perfect crystal traps a carrier, which therefore compares only roughly with the energies here.", "At a charge of +2, it has 1 F at 2.42 Å and 4 Cl at 2.61 to 2.74 Å, and one Sr atom has moved 0.9 Å away from it. At a charge of +1, with one unpaired electron and 77% of the atoms' spin on two Sr, it has 1 F at 2.48 Å, 4 Cl at 2.64 to 2.86 Å and 1 Sr at 2.90 Å, and one Sr atom has moved 0.9 Å away from it. At a charge of 0, with two unpaired electrons and 74% of the atoms' spin on two Sr, it has 1 F at 2.47 Å, 4 Cl at 2.69 to 2.92 Å and 1 Sr at 2.78 Å, and one Sr atom has moved 0.8 Å away from it. At a charge of −1, with one unpaired electron and 64% of the atoms' spin on three Sr, it has 1 F at 2.64 Å, 4 Cl at 2.74 to 2.88 Å and 2 Sr at 2.95 to 2.98 Å, and one Cl atom has moved 1.5 Å away from it.", "At a charge of +1 the defect can capture a hole from the valence-band top, which frees 5.78 eV. The atoms then move, by 3.9 amu^½ Å in mass-weighted distance, and give 0.96 eV to phonons, so the emission peaks at 4.81 eV. Of that relaxation, 0.43 eV is the correction for the cell's size, mostly for the ions' polarisation beyond it. The motion and its forces are only those within the cell. By the forces that set off that motion, the phonons' mean energy is 29 meV. That makes the band 0.39 eV wide at half its height in the cold, and 0.55 eV at 300 K. The classical barrier to capture and the Huang–Rhys factor are too sensitive to the small forces that were left on the initial structure to be given. Any error in HSE06's gap passes into these energies. Stiff modes rule the phonons' mean energy, so a Huang–Rhys factor made from it would be a lower bound. The hole is taken from its band's edge, though by this method it first traps itself in this crystal, by 1.19 eV, which would lower the zero-phonon line by as much. In our tests in GaN, this method's emission peaks were 0.15 to 0.9 eV too low.", "At a charge of −1 the defect has more electrons than its kind usually holds. The extra electrons may be trapped on the host's atoms beside it, and no run shows whether they would be lower if trapped far away.", "A charge more negative than 0 would be unusual for this defect, and isn't counted. Whether a charge more negative than 0 is stable isn't known, since that turns on an energy that this method can't give.", "These numbers aren't settled, and are only for information. With the Fermi level at the valence-band top, the formation energy came out at 13.71 eV at a charge of −1 and 21.89 eV at −2. Counted from the valence-band top, the runs put the level (0/−1) at 7.18 eV.", "Cl₂ and F₂ are taken as no richer than at 1000 K and 1 bar, and all else is at 0 K. With the Fermi level less than 2.93 eV above the valence-band top its energy is below zero, so it would form until it had pushed the Fermi level back.", "Each charge's spin was chosen at a k-point that splits degenerate levels, and in PBEsol unless another came close there, so a higher one may be the true one. Only its likeliest places were calculated, so a lower one may have been missed. Only the nearest neighbours are listed, so longer bonds may be left out. HSE06 often makes so wide a gap too narrow, by a few tenths of an eV or, in the widest, by over 2 eV, so levels may lie further from one edge or both than is given, and one just inside the true gap may be missed. The edges' error also passes into the formation energies of charged states, and of those with a shallow or localised carrier."]}, "run_times": {"this_property": ["Our DFT code, r²SCAN single point (6 atoms, 72 k-points): 8 s on 4 vCPUs (Intel Xeon).", "Our DFT code, HSE06 single point (6 atoms, 75 k-points): 8 s on 16 vCPUs (Intel Xeon).", "Our DFT code, r²SCAN single point with band energies (6 atoms, 245 k-points, bands at 4 k-points): 9 s on 4 vCPUs (Intel Xeon).", "Our DFT code, r²SCAN DFPT Γ-point phonons, permittivity and Born charges with their ground state (6 atoms, 72 k-points, further k-points of its own for the field's response): 15 s on 4 vCPUs (AMD EPYC).", "pydefect, finite-size charge corrections, 18 runs: 2 to 3 s each on 4 vCPUs (AMD EPYC), summing to 43 s.", "Our DFT code, r²SCAN single point, 6 runs (1 k-point): from 14 s (49 atoms, charged cell) to 59 s (49 atoms, spin-polarised, charged cell) on 4 vCPUs (Intel Xeon), summing to 3.6 min.", "Its runs, timed or not, include those on the perfect crystal, and any on an element, but not those behind its hull of competing phases."]}}